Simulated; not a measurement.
{"material": "I4/mcm Co₂B(101) on Cmcm Pd₃Te₂(010)", "family": "joints between two conductors", "design": {"substrate": "Pd3Te2", "film": "Co2B", "fit": 1}, "method": "One abrupt interface between two stoichiometric slabs in vacuum, at 0 K, with the film strained to the substrate. Indices are on the axes of each space group's standard setting. Each crystal was relaxed beforehand in r²SCAN+rVV10 in VASP. The learned potential PET-MAD ranked its faces and endings, and with D3 chose the arrangement, and but for magnetic metals and some other magnets set the film's thinning and inner displacements and each slab's far face, which DFT holds as they are. r²SCAN+rVV10 in our DFT code (PAW, 480 eV, dipole correction) relaxed up to 6 Å on each side of the interface, and the same atoms of each slab alone, for up to three pairs of endings. The values are those of the pair with the highest work of separation less the cost of its two cuts, which is the potential's less what the bare slabs gain in DFT.", "check_against_measurements": {"summary": "The works were compared with published values for 30 pairs. The 6 pairs of solid elements, whose values rest on estimated surface energies, were 0.27 J/m² off (root mean square), but the 24 of a metal on a carbide, nitride or boride, mostly measured as liquid drops and then raised by 28% (the median by which the solid metals' calculated surface energies exceed their liquids' measured surface tensions), were 1.3 J/m² too high on average, and their differences hardly beat predicting none (1.15 against 1.26 J/m²). The work functions of 41 faces, nearly all of elements, were 0.31 eV off, and 0.11 eV too low on average. Works between other compounds, and the distance, are unchecked. About a fifth of the library was added after this comparison: most of its magnets, ordered alloys and semimetals, every crystal of over 24 atoms, and those with Pr, Nd or a noble gas.", "properties": {"work of separation": {"bar": "missed, with an error in a change of 1.18 J/m², against a bar of 0.45 and 1.44 for predicting no change", "least_change_taken_as_resolved": "1.45 J/m²"}, "contact potential": {"bar": "missed, with an error in a change of 0.41 eV, against a bar of 0.30 and 0.82 for predicting no change", "least_change_taken_as_resolved": "0.45 eV"}}}, "warnings": ["Nothing tests how far the two crystals would react in time, or whether this interface could be grown. Other faces, endings or oxygen contents can give very different values."], "caution": "Some of these results are doubtful; see the notes after them.", "substrate": {"formula": "Pd3Te2", "space_group": "Cmcm", "lattice_lengths_A": [3.875, 12.691, 7.969], "face": "(010)", "cells_in_the_ending": 1, "outer_planes_before_relaxing": "Pd₂, Te₂ at 1.1 Å, Pd₂ at 2.2 Å", "on_the_relaxed_bare_face": "each element's outermost atom lies at a depth of 0.0 Å for Pd and 0.7 Å for Te", "bare_work_function_eV": 4.79}, "film": {"formula": "Co2B", "space_group": "I4/mcm", "lattice_lengths_A": [4.914, 4.914, 4.244], "face": "(101)", "cells_in_the_ending": 1, "outer_planes_before_relaxing": "CoB, Co at 0.5 Å, CoB at 1.7 Å, Co at 2.1 Å", "on_the_relaxed_bare_face": "each element's outermost atom lies at a depth of 0.0 Å for Co and 0.4 Å for B", "note": "The lattice lengths are the unstrained crystal's, and the bare levels the strained film's.", "bare_work_function_eV": 4.56}, "fit": "4 cells of Co₂B(101) on 2 of Pd₃Te₂(010), with [1-1-1] along [100], in 61.8 Å² and 124 atoms; the film is strained by +1.9% and −5.0% in the plane and +1.7% along its normal", "values": {"work_of_separation_J_per_m2": 2.83, "shortest_distance_across_A": 2.13, "contact_potential_eV": -0.23}, "standard_errors": {}, "definitions": {"work_of_separation_J_per_m2": "The energy to part the interface into two relaxed slabs, with the film still strained.", "shortest_distance_across_A": "The shortest distance between an atom of the substrate and one of the film.", "contact_potential_eV": "The film's work function less the substrate's, on the bare faces that join."}, "search": ["the learned potential PET-MAD, with D3's dispersion, relaxed 30 placings of 3 pairs of endings, and has a work of separation of 2.79 J/m² for this one", "Pd₃Te₂ ends, before relaxing and in one cell of its face, in Pd₂, Te₂ at 1.1 Å, Pd₂ at 2.2 Å", "Co₂B ends, before relaxing and in one cell of its face, in CoB, Co at 0.5 Å, CoB at 1.7 Å, Co at 2.1 Å", "the potential has no spin, and was given Ni in place of Co", "in the search, ferromagnetic Co₂B kept its bulk's structure throughout"], "other_endings": ["in the same DFT with Pd₃Te₂ ending in Te, Pd₂ at 1.2 Å, Pd at 2.9 Å (the cut goes through a plane of Te₂, and leaves it partly filled, with Te), which ranks 0.14 J/m² behind: contact potential −0.41 eV and work of separation 2.75 J/m², with a bare work function of 4.98 eV for Pd₃Te₂ and B–Pd nearest across (its joined cell's furthest atom, of Pd, moved 2.33 Å; less sure, for a rearranged joined cell and the start of a reaction or of mixing)", "in the same DFT with Pd₃Te₂ ending in Pd, Te₂ at 0.4 Å, Pd at 0.8 Å, Pd₂ at 2.5 Å, which ranks 0.25 J/m² behind: contact potential −0.28 eV and work of separation 2.58 J/m², with a bare work function of 4.85 eV for Pd₃Te₂ and B–Pd nearest across (its joined cell's furthest atom, of Pd, moved 0.68 Å)"], "bonding": "shortest distance across 2.13 Å (B–Pd, the film's atom first); contacts within 1.17 times their covalent radii and 0.7 Å of both atoms' shortest: B–Pd 6.5 per nm² at 2.13–2.35 Å, Co–Pd 24.3 per nm² at 2.48–3.00 Å, Co–Te 4.9 per nm² at 2.57–2.71 Å", "structure": {"cell_A": [[3.875, 0.0, 0.0], [0.0, 15.939, 0.0], [0.0, 0.0, 35.84]], "symbols": "Pd Te Te Pd Pd Pd Te Te Pd Pd Pd Te Te Pd Pd Pd Te Te Pd Pd Pd Te Te Pd Pd Pd Te Te Pd Pd Pd Te Te Pd Pd Pd Te Te Pd Pd Co B Co Co B Co Co B Co Co B Co Co B Co Co B Co Co B Co Co B Co Co B Co Co B Co Co B Co Co B Co Co B Co Co B Co Co B Co Co B Co Co B Co Co B Co Co B Co Co B Co Co B Co Co B Co Co B Co Co B Co Co B Co Co B Co Co B Co Co B Co", "substrate_atoms": 40, "positions_from_the_learned_potential_A": [[1.94, 1.99, 6.51], [0.01, 3.96, 6.7], [0.01, 0.03, 6.69], [1.94, 5.98, 7.23], [1.94, 0.5, 8.79], [1.93, 3.49, 8.79], [1.94, 5.98, 9.85], [3.87, 1.99, 10.0], [0.0, 7.43, 11.04], [0.0, 4.52, 11.04], [3.85, 2.0, 12.64], [1.97, 4.0, 13.1], [1.97, 0.01, 13.06], [3.77, 5.96, 13.67], [0.27, 0.54, 15.13], [0.23, 3.36, 15.09], [3.48, 5.71, 16.42], [2.26, 1.95, 16.45], [0.46, 7.89, 17.65], [1.46, 4.15, 17.61], [1.94, 9.96, 6.51], [0.01, 11.93, 6.7], [0.01, 8.0, 6.69], [1.94, 13.95, 7.23], [1.94, 8.47, 8.79], [1.93, 11.46, 8.79], [1.94, 13.95, 9.85], [3.87, 9.96, 10.0], [0.0, 15.4, 11.04], [0.0, 12.49, 11.04], [3.77, 9.94, 12.62], [1.89, 11.97, 13.08], [1.73, 7.94, 13.2], [3.81, 13.98, 13.54], [3.53, 8.57, 15.1], [3.83, 11.47, 14.98], [3.81, 14.02, 16.26], [1.59, 10.04, 16.49], [1.88, 15.43, 17.37], [3.32, 11.86, 17.66], [3.03, 11.39, 29.33], [3.01, 13.52, 29.07], [1.06, 13.01, 28.8], [0.05, 14.88, 27.7], [1.98, 14.37, 27.43], [2.92, 12.52, 27.17], [0.96, 13.09, 26.07], [1.91, 11.24, 25.8], [2.87, 14.71, 25.53], [2.82, 12.6, 24.43], [0.88, 12.09, 24.17], [0.86, 14.22, 23.9], [2.77, 14.79, 22.8], [3.72, 12.94, 22.53], [1.77, 12.43, 22.27], [0.76, 14.3, 21.17], [2.68, 13.79, 20.9], [3.63, 11.94, 20.63], [1.67, 12.51, 19.53], [1.65, 14.64, 19.27], [3.57, 14.13, 19.0], [0.13, 7.4, 29.33], [0.11, 9.54, 29.07], [2.03, 9.03, 28.8], [1.02, 10.9, 27.7], [2.95, 10.39, 27.43], [0.02, 8.53, 27.17], [1.93, 9.11, 26.07], [2.88, 7.25, 25.8], [3.84, 10.73, 25.53], [3.79, 8.62, 24.43], [1.84, 8.1, 24.17], [1.82, 10.24, 23.9], [3.74, 10.81, 22.8], [0.81, 8.96, 22.53], [2.74, 8.44, 22.27], [1.72, 10.32, 21.17], [3.65, 9.81, 20.9], [0.72, 7.95, 20.63], [2.64, 8.53, 19.53], [2.62, 10.66, 19.27], [0.67, 10.15, 19.0], [1.1, 3.42, 29.33], [1.07, 5.55, 29.07], [3.0, 5.04, 28.8], [1.99, 6.91, 27.7], [0.04, 6.4, 27.43], [0.99, 4.55, 27.17], [2.9, 5.12, 26.07], [3.85, 3.27, 25.8], [0.93, 6.74, 25.53], [0.89, 4.63, 24.43], [2.81, 4.12, 24.17], [2.79, 6.25, 23.9], [0.83, 6.82, 22.8], [1.78, 4.97, 22.53], [3.71, 4.46, 22.27], [2.69, 6.33, 21.17], [0.74, 5.82, 20.9], [1.69, 3.97, 20.63], [3.61, 4.54, 19.53], [3.58, 6.67, 19.27], [1.64, 6.16, 19.0], [2.06, 15.37, 29.33], [2.04, 1.57, 29.07], [0.09, 1.06, 28.8], [2.96, 2.93, 27.7], [1.01, 2.42, 27.43], [1.96, 0.56, 27.17], [3.87, 1.14, 26.07], [0.94, 15.22, 25.8], [1.9, 2.76, 25.53], [1.86, 0.65, 24.43], [3.78, 0.14, 24.17], [3.76, 2.27, 23.9], [1.8, 2.84, 22.8], [2.75, 0.99, 22.53], [0.8, 0.48, 22.27], [3.66, 2.35, 21.17], [1.71, 1.84, 20.9], [2.66, 15.92, 20.63], [0.7, 0.56, 19.53], [0.68, 2.69, 19.27], [2.61, 2.18, 19.0]], "relaxed_positions_A": [[1.94, 1.99, 6.51], [0.01, 3.96, 6.7], [0.01, 0.03, 6.69], [1.94, 5.98, 7.23], [1.94, 0.5, 8.79], [1.93, 3.49, 8.79], [1.94, 5.98, 9.85], [3.87, 1.99, 10.0], [0.0, 7.43, 11.04], [0.0, 4.52, 11.04], [3.88, 1.97, 12.64], [1.96, 3.97, 13.08], [1.97, -0.0, 13.07], [3.78, 5.95, 13.62], [0.24, 0.5, 15.13], [0.24, 3.34, 15.1], [3.52, 5.7, 16.36], [2.22, 1.93, 16.4], [0.5, 7.85, 17.69], [1.53, 4.2, 17.61], [1.94, 9.96, 6.51], [0.01, 11.93, 6.7], [0.01, 8.0, 6.69], [1.94, 13.95, 7.23], [1.94, 8.47, 8.79], [1.93, 11.46, 8.79], [1.94, 13.95, 9.85], [3.87, 9.96, 10.0], [0.0, 15.4, 11.04], [0.0, 12.49, 11.04], [3.78, 9.92, 12.64], [1.88, 11.94, 13.08], [1.77, 7.93, 13.18], [3.81, 13.94, 13.52], [3.6, 8.5, 15.1], [3.84, 11.44, 15.01], [3.85, 13.98, 16.25], [1.65, 9.97, 16.46], [1.89, 15.42, 17.45], [3.37, 11.8, 17.73], [3.0, 11.39, 29.32], [2.98, 13.52, 29.05], [1.03, 13.01, 28.79], [0.02, 14.88, 27.69], [1.94, 14.37, 27.42], [2.89, 12.51, 27.15], [0.93, 13.09, 26.05], [1.88, 11.23, 25.79], [2.83, 14.71, 25.52], [2.79, 12.6, 24.42], [0.84, 12.09, 24.15], [0.82, 14.22, 23.89], [2.72, 14.84, 22.76], [3.68, 12.99, 22.52], [1.74, 12.45, 22.25], [0.72, 14.36, 21.18], [2.66, 13.81, 20.83], [3.63, 11.97, 20.64], [1.63, 12.55, 19.42], [1.69, 14.65, 19.43], [3.64, 14.14, 18.95], [0.09, 7.4, 29.32], [0.07, 9.53, 29.05], [2.0, 9.02, 28.79], [0.98, 10.89, 27.69], [2.91, 10.38, 27.42], [-0.02, 8.53, 27.15], [1.9, 9.1, 26.05], [2.84, 7.25, 25.79], [3.8, 10.72, 25.52], [3.76, 8.61, 24.42], [1.81, 8.1, 24.15], [1.79, 10.23, 23.89], [3.7, 10.85, 22.77], [0.78, 9.0, 22.53], [2.72, 8.45, 22.26], [1.72, 10.37, 21.2], [3.66, 9.81, 20.86], [0.74, 7.97, 20.66], [2.64, 8.53, 19.46], [2.74, 10.62, 19.43], [0.82, 10.08, 19.01], [1.06, 3.42, 29.32], [1.04, 5.55, 29.05], [2.97, 5.04, 28.79], [1.95, 6.91, 27.69], [0.0, 6.4, 27.42], [0.95, 4.55, 27.15], [2.87, 5.12, 26.05], [3.81, 3.27, 25.79], [0.9, 6.74, 25.52], [0.85, 4.63, 24.42], [2.78, 4.12, 24.15], [2.76, 6.25, 23.89], [0.79, 6.86, 22.78], [1.74, 4.99, 22.52], [3.68, 4.44, 22.25], [2.69, 6.36, 21.22], [0.73, 5.8, 20.87], [1.66, 3.95, 20.59], [3.55, 4.55, 19.44], [3.65, 6.65, 19.42], [1.7, 6.18, 19.1], [2.03, 15.37, 29.32], [2.01, 1.56, 29.05], [0.06, 1.05, 28.79], [2.92, 2.93, 27.69], [0.97, 2.41, 27.42], [1.92, 0.56, 27.15], [3.83, 1.13, 26.05], [0.91, 15.22, 25.79], [1.87, 2.75, 25.52], [1.82, 0.64, 24.42], [3.75, 0.13, 24.15], [3.73, 2.26, 23.89], [1.75, 2.87, 22.74], [2.71, 1.03, 22.52], [0.76, 0.5, 22.25], [3.62, 2.39, 21.12], [1.67, 1.84, 20.83], [2.64, 15.95, 20.63], [0.64, 0.62, 19.43], [0.65, 2.73, 19.23], [2.56, 2.1, 18.94]], "largest_force_eV_per_A": 0.043}, "notes_on_the_results": {"warnings": ["The joined cell has rearranged, moving an atom of Pd in Pd₃Te₂ by 1.6 Å, and another search could end elsewhere.", "Alone, the slab of Pd₃Te₂ has rearranged, moving an atom of Pd by 2.7 Å. Its bare levels are that slab's, and the work is measured against it."]}, "run_times": ["structure search with the learned potential PET-MAD and D3 (124 atoms): 314 s on 16 vCPUs (AMD EPYC).", "r²SCAN+rVV10 relaxation of a slab in our DFT code, 7 runs (40 to 124 atoms): 54 to 2,090 s each on 16 vCPUs (Intel Xeon).", "r²SCAN+rVV10 single point of a slab in our DFT code, 3 runs (124 atoms): 367 to 604 s each on 60 vCPUs (AMD EPYC, Intel Xeon).", "r²SCAN+rVV10 single point of a slab in our DFT code, 4 runs (40 to 84 atoms): 52 to 290 s each on 16 vCPUs (Intel Xeon).", "r²SCAN+rVV10 single point of a slab in our DFT code, with no result as it stopped with an error, 6 runs: 540 to 853 s each on 16 vCPUs (AMD EPYC, Intel Xeon)."]}